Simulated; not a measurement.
{"what": "Decomposition of SiI(CH3)3 in the gas", "formula": "SiC3H9I", "about": "The first step by which one uncharged molecule falls into two, in the gas, which competes with atomic layer deposition. Routes of several steps, chains of radicals, reactions between molecules and those on surfaces weren't searched, and any of them can be far faster. The molecule is a precursor, a co-reactant or a possible by-product of a cycle that deposits a conductor, and may never have been made. Formulas show which atoms are joined, and no multiple bonds.", "method": {"program": "The DFT code, in Gaussian basis sets, with all electrons and scalar relativity (X2C), but for the values that are marked as in plane waves.", "search": "The learned potential OrbMol-v2 searched each species' shapes, conformers and spins. It also ranked the breaking of every bond outside a ring, and the usual eliminations, in which an atom or group moves through a ring of up to six to another that then leaves. It sought the saddles of up to six with low products. DFT followed the loss of each ligand from a metal, and what the potential found likeliest of the rest. Retro-ene steps, those that break two bonds of a ring, and most within one alkyl group weren't searched.", "structures": "The lowest few forms of each low spin, and the saddles, were relaxed in PBE0-D3(BJ), which also gave the harmonic vibrations. That used x2c-TZVPPall on C and H, and the energies' basis on other atoms.", "energies": "Single points on those structures, each with a search for lower electronic states, in x2c-TZVPPall (quadruple zeta from K on) with added diffuse functions, and with no counterpoise correction. Open shells are unrestricted, and so is a singlet where that lowers it. Each species has the spin that is lowest in ωB97M-V, which is the main method, and a saddle has the molecule's. ωB97M(2) is a double hybrid, which can fail badly for a partly filled d shell.", "CCSD(T)": "On restricted Hartree–Fock orbitals, in x2c-TZVPPall, plus MP2's change on going to x2c-QZVPPall with added diffuse functions. Hf to Hg instead have cc-pwCVTZ-PP and cc-pwCVQZ-PP, with core potentials. The valence is correlated, with any shells just under it. It isn't extrapolated to a complete basis.", "plane_waves": "Four functionals that are used on metals' surfaces are shown for comparison, and enter no rate. They are PAW single points on the same structures and spins, with 10 Å or more between periodic images, and cutoffs centred on 510 or 570 eV. RPBE has no dispersion, and optB88-vdW is close kin to rev-vdW-DF2, so their agreement shows little.", "thermal_terms": "An ideal gas of rigid rotors with unscaled harmonic vibrations, in one conformer. The entropy of modes under about 100 cm⁻¹ is damped by Grimme's formula. All the methods share these terms, and the spin–orbit shift.", "charges_and_bond_orders": "Intrinsic charges come from the DFT code's own form of intrinsic atomic orbitals, and bond orders are Wiberg–Mayer indices in similar orbitals.", "rates": "A channel with a saddle has transition-state theory's rate, with no tunnelling. One without is a rough ceiling, as no path was calculated: the equilibrium constant, times the rate at which its products would rejoin at every collision of hard spheres 5 Å across. That ceiling and kT/h cap every channel. A barrier to rejoining, a change of spin or the need to line up can make the real rate lower by powers of ten. Each is then slowed to 100 Pa of N2 by Lindemann and Hinshelwood's formula, with strong collisions and harmonic states. They're forward rates alone, and an error of 10 kJ/mol changes one 8-fold at 300 °C. The shared entropies' error can be tenfold too, and isn't in the spread."}, "check_against_measurements": "A check on 9 measured activation energies (of β-hydride elimination from alkyls of B, Al and Ga, and of the decay of SiH4, Si2H6 and GeH4) missed its marks, as only 5 gave a saddle in PBE0. With ωB97M-V added for such saddles, 9 of the same cases give one, and ωB97M-V is off by a mean of 10 kJ/mol (6.3%), and most on Si2H6, whose saddle lies under its products. Its changes between like molecules are 83% off, and too few are clear for a verdict. On 36 measured main-group bond enthalpies (nearly all to H, halogens or alkyls, and none of them to Ga or In), ωB97M-V is off by a mean of 10 kJ/mol (3.1%), and passes the marks that were set beforehand. Those had too few cases like this molecule's fastest channel to check it. Against 5 measured rates of silanes' and aluminium alkyls' eliminations at high pressure, the rates were off by a mean factor of 18.1 in ωB97M-V, 19.8 in PBE0-D3(BJ) and 86.0 in r²SCAN-D4. As free-energy barriers, in ωB97M-V, 8 differences between them of over 0.2 eV (0.68 on average) were 29% off, and 100% had the right sign. So ωB97M-V missed our pass mark (tenfold, with differences under 50% off and 85% right in sign). No transition metal's rate was checked, nor the slowing at low pressure.", "searched": {"starts_of_the_molecule": 16, "channels_ranked_by_the_learned_potential": 7, "saddles_sought": 3, "saddles_that_it_found": 2}, "doubts": ["Some of these results are doubtful; see the notes after them."], "channels": [{"reaction": "SiI(CH3)3 → Si(CH2)(CH3)2 + HI", "how": "H moves from C to I through a ring of 4 atoms, and the bond between that I and Si breaks", "products_less_the_molecule": {"enthalpy_at_298_K_kJ_per_mol": {"ωB97M-V": 310.1, "PBE0-D3(BJ)": 318.2, "r²SCAN-D4": 310.7, "ωB97M(2)": 312.9, "CCSD(T)": 306.6}, "agreement": "They agree on its sign, and span 12 kJ/mol, or 4% of ωB97M-V's.", "the_same_in_plane_waves": {"rev-vdW-DF2": 290.1, "r²SCAN+rVV10": 314.0, "optB88-vdW": 292.0, "RPBE": 271.5}, "spin–orbit_shift_within_those_kJ_per_mol (self-consistent two-component PBE0's)": -0.6, "PBE0-D3(BJ)_entropy_at_298_K_and_1_bar_J_per_mol_K": 150}, "saddle": {"notes": "It's the lowest of 16 tries with the learned potential, refined in ωB97M-V. Only the potential's own saddle, which lies close by, was followed downhill to both sides. PBE0-D3(BJ) gave no saddle, so for this barrier the molecule's structure and vibrations are ωB97M-V's too. In ωB97M-V's enthalpy it lies below the separate products.", "over_the_molecule": {"enthalpy_at_298_K_kJ_per_mol": {"ωB97M-V": 293.1, "PBE0-D3(BJ)": 279.7, "r²SCAN-D4": 271.6, "ωB97M(2)": 295.7, "CCSD(T)": 292.1}, "agreement": "They agree on its sign, and span 24 kJ/mol, or 8% of ωB97M-V's.", "the_same_in_plane_waves": {"rev-vdW-DF2": 254.3, "r²SCAN+rVV10": 272.9, "optB88-vdW": 257.0, "RPBE": 252.7}, "spin–orbit_shift_within_those_kJ_per_mol (self-consistent two-component PBE0's)": -0.1, "ωB97M-V_entropy_at_298_K_and_1_bar_J_per_mol_K": 19}, "in_ωB97M-V": {"imaginary_wavenumber_cm⁻¹": 482, "breaking": [{"bond": "C–H", "length_Å": 1.704, "PBE0_order": 0.25}, {"bond": "Si–I", "length_Å": 3.711, "PBE0_order": 0.09}], "forming": [{"bond": "I–H", "length_Å": 1.785, "PBE0_order": 0.65}], "atoms_Å": "C 0.000 0.000 0.000; H -0.515 0.195 0.938; H 0.865 0.664 -0.064; H -0.665 0.239 -0.830; Si 0.591 -1.746 -0.082; C 1.379 -2.246 -1.674; H 0.720 -2.061 -2.523; H 2.284 -1.652 -1.819; H 1.656 -3.297 -1.660; C 0.693 -2.727 1.318; H 2.193 -1.942 1.515; H 0.227 -2.438 2.251; H 1.038 -3.751 1.272; I 3.766 -1.128 1.737"}}, "forward_rate_at_300_°C": {"log10_per_s_in_100_Pa_of_N2": {"ωB97M-V": -13.0, "PBE0-D3(BJ)": -11.7, "r²SCAN-D4": -11.0, "ωB97M(2)": -13.2, "CCSD(T)": -12.9}, "in_ωB97M-V": {"at_high_pressure": {"log10_per_s": -13.0, "Arrhenius_energy_kJ_per_mol": 293, "log10_of_the_prefactor_per_s": 13.7}, "log10_of_the_share_of_10_Pa_of_this_reactant_that_this_step_alone_would_split_at_equilibrium": -8.2}}}, {"reaction": "SiI(CH3)3 → Si(CH3)3 + I", "how": "a covalent bond breaks", "products_less_the_molecule": {"enthalpy_at_298_K_kJ_per_mol": {"ωB97M-V": 338.3, "PBE0-D3(BJ)": 333.5, "r²SCAN-D4": 326.7, "ωB97M(2)": 345.3, "CCSD(T)": 339.8}, "agreement": "They agree on its sign, and span 19 kJ/mol, or 5% of ωB97M-V's.", "the_same_in_plane_waves": {"rev-vdW-DF2": 326.3, "r²SCAN+rVV10": 329.2, "optB88-vdW": 323.8, "RPBE": 295.7}, "spin–orbit_shift_within_those_kJ_per_mol (self-consistent two-component PBE0's)": -32.1, "PBE0-D3(BJ)_entropy_at_298_K_and_1_bar_J_per_mol_K": 137}, "ceiling_on_the_forward_rate_at_300_°C": {"log10_per_s_in_100_Pa_of_N2": {"ωB97M-V": -14.0, "PBE0-D3(BJ)": -13.5, "r²SCAN-D4": -12.9, "ωB97M(2)": -14.6, "CCSD(T)": -14.1}, "in_ωB97M-V": {"at_high_pressure": {"log10_per_s": -14.0, "Arrhenius_energy_kJ_per_mol": 336, "log10_of_the_prefactor_per_s": 16.6}, "log10_of_the_share_of_10_Pa_of_this_reactant_that_this_step_alone_would_split_at_equilibrium": -9.8}}}, {"reaction": "SiI(CH3)3 → SiI(CH3)2 + CH3", "how": "a covalent bond breaks", "products_less_the_molecule": {"enthalpy_at_298_K_kJ_per_mol": {"ωB97M-V": 389.0, "PBE0-D3(BJ)": 366.6, "r²SCAN-D4": 349.3, "ωB97M(2)": 387.8, "CCSD(T)": 378.9}, "agreement": "They agree on its sign, and span 40 kJ/mol, or 10% of ωB97M-V's.", "the_same_in_plane_waves": {"rev-vdW-DF2": 360.8, "r²SCAN+rVV10": 350.9, "optB88-vdW": 356.9, "RPBE": 329.0}, "spin–orbit_shift_within_those_kJ_per_mol (self-consistent two-component PBE0's)": -0.3, "PBE0-D3(BJ)_entropy_at_298_K_and_1_bar_J_per_mol_K": 174}, "ceiling_on_the_forward_rate_at_300_°C": {"log10_per_s_in_100_Pa_of_N2": {"ωB97M-V": -16.4, "PBE0-D3(BJ)": -14.3, "r²SCAN-D4": -12.7, "ωB97M(2)": -16.3, "CCSD(T)": -15.4}, "in_ωB97M-V": {"at_high_pressure": {"log10_per_s": -16.4, "Arrhenius_energy_kJ_per_mol": 387, "log10_of_the_prefactor_per_s": 18.9}, "log10_of_the_share_of_10_Pa_of_this_reactant_that_this_step_alone_would_split_at_equilibrium": -11.2}}}, {"reaction": "SiI(CH3)3 → C2H6 + SiICH3", "how": "an elimination", "products_less_the_molecule": {"enthalpy_at_298_K_kJ_per_mol": {"ωB97M-V": 239.3, "PBE0-D3(BJ)": 246.8, "r²SCAN-D4": 253.9, "ωB97M(2)": 240.9, "CCSD(T)": 238.9}, "agreement": "They agree on its sign, and span 15 kJ/mol, or 6% of ωB97M-V's.", "the_same_in_plane_waves": {"rev-vdW-DF2": 219.2, "r²SCAN+rVV10": 255.9, "optB88-vdW": 220.2, "RPBE": 198.6}, "spin–orbit_shift_within_those_kJ_per_mol (self-consistent two-component PBE0's)": -0.7, "PBE0-D3(BJ)_entropy_at_298_K_and_1_bar_J_per_mol_K": 162}, "saddle": "In 48 tries the learned potential found no saddle that joins these, which doesn't show that there is none. It has no rate."}], "these_channels_together": {"conditions": "10 Pa of the vapour in 100 Pa of N2. In ωB97M-V at 300 °C the fastest is SiI(CH3)3 → Si(CH2)(CH3)2 + HI, which has the rate of its saddle. It's for single molecules, with no oligomer counted.", "fastest_of_them_at_300_°C": "the same in every method", "log10_of_the_forward_rate_per_s": {"100 °C": {"ωB97M-V": -27.2, "PBE0-D3(BJ)": -26.9, "r²SCAN-D4": -25.8, "ωB97M(2)": -27.6, "CCSD(T)": -27.1}, "200 °C": {"ωB97M-V": -18.6, "PBE0-D3(BJ)": -17.5, "r²SCAN-D4": -16.7, "ωB97M(2)": -18.9, "CCSD(T)": -18.5}, "300 °C": {"ωB97M-V": -12.9, "PBE0-D3(BJ)": -11.7, "r²SCAN-D4": -11.0, "ωB97M(2)": -13.2, "CCSD(T)": -12.8}, "400 °C": {"ωB97M-V": -8.9, "PBE0-D3(BJ)": -7.9, "r²SCAN-D4": -7.2, "ωB97M(2)": -9.1, "CCSD(T)": -8.8}}, "spread_across_methods_in_powers_of_ten": {"100 °C": 1.8, "200 °C": 2.2, "300 °C": 2.2, "400 °C": 1.9}, "°C_at_which_the_forward_rate_reaches_0.01_per_s": {"ωB97M-V": 660, "PBE0-D3(BJ)": 625, "r²SCAN-D4": 590, "ωB97M(2)": 670, "CCSD(T)": 655}, "°C_at_which_SiI(CH3)3 → Si(CH2)(CH3)2 + HI_alone_would_split_1%_of_10_Pa_of_its_reactant_at_equilibrium": {"ωB97M-V": 750, "PBE0-D3(BJ)": 775, "r²SCAN-D4": 750, "ωB97M(2)": 760, "CCSD(T)": 735}}, "species": [{"species": "SiI(CH3)3", "spin_in_ωB97M-V": "singlet", "in_PBE0-D3(BJ)": {"bond_lengths_Å": {"C–H": [1.09], "Si–C": [1.86], "Si–I": [2.48]}, "dipole_moment_D": 2.59, "highest_filled_level_eV": -7.28, "orbital_gap_eV": 6.92, "zero_point_energy_kJ_per_mol": 293.5, "entropy_at_298_K_J_per_mol_K": 381, "atoms_Å": "C 0.000 0.000 0.000; H -0.191 0.444 0.978; H 0.363 0.784 -0.666; H -0.946 -0.378 -0.397; Si 1.235 -1.390 0.130; C 1.630 -2.114 -1.542; H 0.729 -2.551 -1.981; H 2.007 -1.347 -2.220; H 2.385 -2.897 -1.459; C 0.666 -2.702 1.325; H 1.415 -3.488 1.428; H 0.479 -2.277 2.312; H -0.262 -3.156 0.964; I 3.328 -0.426 1.033"}}, {"species": "Si(CH3)3", "spin_in_ωB97M-V": "doublet", "in_PBE0-D3(BJ)": {"bond_lengths_Å": {"C–H": [1.09, 1.1], "Si–C": [1.88]}, "atoms_Å": "C 0.000 0.000 0.000; H 1.050 0.109 0.295; H -0.268 -1.054 0.095; H -0.608 0.569 0.706; Si -0.247 0.610 -1.760; C 0.196 2.431 -1.889; H 1.249 2.584 -1.628; H -0.409 3.035 -1.211; H 0.044 2.805 -2.903; C 0.790 -0.403 -2.954; H 1.854 -0.301 -2.713; H 0.646 -0.071 -3.984; H 0.534 -1.462 -2.902"}}, {"species": "I", "spin_in_ωB97M-V": "doublet"}, {"species": "CH3", "spin_in_ωB97M-V": "doublet", "in_PBE0-D3(BJ)": {"bond_lengths_Å": {"C–H": [1.08]}, "atoms_Å": "C 0.000 0.000 0.000; H 0.208 0.568 0.894; H -0.318 -1.029 0.076; H 0.110 0.460 -0.970"}}, {"species": "SiI(CH3)2", "spin_in_ωB97M-V": "doublet", "in_PBE0-D3(BJ)": {"bond_lengths_Å": {"C–H": [1.09], "Si–C": [1.87], "Si–I": [2.46]}, "atoms_Å": "C 0.000 0.000 0.000; H 0.375 -0.071 -1.021; H 0.846 0.176 0.670; H -0.465 -0.951 0.269; Si -1.249 1.385 0.166; C -1.877 1.544 1.923; H -2.374 0.618 2.223; H -2.586 2.366 2.014; H -1.041 1.728 2.604; I -0.177 3.502 -0.490"}}, {"species": "Si(CH2)(CH3)2", "spin_in_ωB97M-V": "singlet", "in_PBE0-D3(BJ)": {"bond_lengths_Å": {"C–H": [1.08, 1.09], "Si–C": [1.7, 1.86]}, "atoms_Å": "C 0.000 0.000 0.000; H 0.806 0.172 -0.703; H -0.935 -0.333 -0.435; Si 0.188 0.237 1.671; C -1.183 -0.053 2.896; H -0.898 -0.814 3.627; H -1.413 0.861 3.448; H -2.087 -0.386 2.385; C 1.784 0.809 2.439; H 2.545 0.961 1.673; H 1.643 1.749 2.978; H 2.157 0.075 3.157"}}, {"species": "HI", "spin_in_ωB97M-V": "singlet", "in_PBE0-D3(BJ)": {"bond_lengths_Å": {"I–H": [1.61]}, "atoms_Å": "I 0.000 0.000 0.000; H -0.217 1.448 -0.671"}}, {"species": "C2H6", "spin_in_ωB97M-V": "singlet", "in_PBE0-D3(BJ)": {"bond_lengths_Å": {"C–H": [1.09], "C–C": [1.52]}, "atoms_Å": "C 0.000 0.000 0.000; H -0.835 0.075 -0.699; H 0.750 -0.650 -0.455; H 0.440 0.995 0.092; C -0.451 -0.534 1.348; H -0.893 -1.528 1.256; H -1.201 0.117 1.803; H 0.384 -0.609 2.047"}}, {"species": "SiICH3", "spin_in_ωB97M-V": "singlet", "in_PBE0-D3(BJ)": {"bond_lengths_Å": {"C–H": [1.09], "Si–C": [1.89], "Si–I": [2.49]}, "atoms_Å": "C 0.000 0.000 0.000; H -0.561 -0.915 0.216; H -0.524 0.507 -0.816; H -0.013 0.642 0.884; Si 1.776 -0.413 -0.499; I 1.283 -1.824 -2.488"}}], "relaxed_again_in_plane_waves": {"method": "From the same search, relaxed in rev-vdW-DF2 with the spin held, and with vibrations by finite differences. Its entropy is harmonic, at 1 bar, with softer modes raised to 50 cm⁻¹.", "species": [{"species": "SiI(CH3)3", "in_rev-vdW-DF2": {"spin": "singlet", "entropy_at_298_K_J_per_mol_K": 385, "wavenumbers_cm⁻¹_(imaginary_as_negative)": "145 145 150 169 170 178 210 211 321 608 674 680 680 749 749 839 847 847 1239 1239 1249 1394 1403 1404 1409 1409 1422 2939 2939 2941 3014 3014 3016 3033 3034 3034"}}]}, "notes_on_the_results": {"doubts": ["The total lacks SiI(CH3)3 → C2H6 + SiICH3, which has no rate but may be faster."]}, "run_times": ["search over shapes, conformers and spins, with the learned potential OrbMol-v2, 8 runs (2 to 14 atoms): 10 to 26 s each on 4 vCPUs (AMD EPYC, Intel Xeon).", "rev-vdW-DF2 relaxations and vibrations in plane waves, in the DFT code (14 atoms): 670 s on 8 vCPUs (AMD EPYC).", "single points in four functionals in plane waves, in the DFT code, 12 runs (1 to 14 atoms): 49 to 297 s each on 8 vCPUs (AMD EPYC).", "PBE0-D3(BJ) relaxations and vibrations, in the DFT code (14 atoms): 72 s on 8 vCPUs (AMD EPYC).", "single points in four functionals, with PBE0's charges and bond orders, in the DFT code, 3 runs (14 atoms): 63 to 79 s each on 8 vCPUs (AMD EPYC).", "survey of the ways to fall apart, with the learned potential OrbMol-v2 (14 atoms): 34 s on 4 vCPUs (AMD EPYC).", "PBE0 single points without and with spin–orbit coupling, in the DFT code, 11 runs (1 to 14 atoms): 3 to 53 s each on 4 vCPUs (AMD EPYC).", "CCSD(T) in a triple-zeta basis, and MP2 in a quadruple-zeta one, in the DFT code, 5 runs (10 to 14 atoms): 50 to 94 s each on 16 vCPUs (AMD EPYC).", "PBE0-D3(BJ) relaxations and vibrations, in the DFT code, 8 runs (1 to 13 atoms): 8 to 186 s each on 4 vCPUs (AMD EPYC).", "single points in four functionals, with PBE0's charges and bond orders, in the DFT code, 8 runs (1 to 13 atoms): 8 to 108 s each on 4 vCPUs (AMD EPYC).", "CCSD(T) in a triple-zeta basis, and MP2 in a quadruple-zeta one, in the DFT code, 4 runs (1 to 8 atoms): 4 to 8 s each on 4 vCPUs (AMD EPYC).", "search for a saddle point, with the learned potential OrbMol-v2, 3 runs (14 atoms): 109 to 317 s each on 4 vCPUs (AMD EPYC).", "CCSD(T) in a triple-zeta basis, and MP2 in a quadruple-zeta one, in the DFT code, 2 runs (6 to 12 atoms): 20 to 29 s each on 8 vCPUs (AMD EPYC).", "PBE0-D3(BJ) saddle search and vibrations, in the DFT code (14 atoms): 156 s on 8 vCPUs (AMD EPYC).", "ωB97M-V saddle search, relaxations and vibrations, in the DFT code (14 atoms): 299 s on 8 vCPUs (AMD EPYC)."]}